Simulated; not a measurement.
{"material": "amorphous SiO₂/largely crystalline HfO₂ with an oxide layer of 75% Ho and 25% Ce", "family": "dipole layers between amorphous silica and largely crystalline hafnia", "design": {"dopant": "Ho", "codopant": "Ce", "share": 25}, "added_cations_1e14_per_cm2": {"Ce": 1.81, "Ho": 5.44}, "method": "Learned potentials made this structure. NEP89 quenched the two films, and PET-MAD relaxed them, and then, with every mass set to 25 u, melted the middle of the stack at 5000 K, held it at 3200 K for 4.5 ps, cooled it to 1400 K in 9 ps and then to 100 K, and relaxed it. r²SCAN in our DFT code at 500 eV (PAW, Γ point, dipole correction) then relaxed it for up to 12 steps, towards 0.12 eV/Å. Atoms tagged 0 stayed where the potentials put them, and those tagged 2 moved as one body. The undoped stacks' and crystalline oxides' values were calculated beforehand in our DFT code, with the same PAW files. A threshold shift is the vacuum step of a blank, which is the same stack with a layer of HfO₂, less this stack's. The learned potential is poor for open 4f shells, so it melted Y in place of Ho, and only the DFT relaxation tells the two apart. There Ho is trivalent, with its 4f electrons held in the core, so their levels are left out of the gap.", "check_against_measurements": "This method missed its check: for six elements, differences between mean shifts were 0.32 V off, where 0.25 was allowed and predicting no change gives 0.44. That supports a large change's direction, and not its size. The other quantities are unchecked. No measured shift was compared for Ce. No measured shift was compared for Ho.", "limits": "There is no silicon channel, gate metal or fixed charge, and the layer was put at the interface by hand. The potentials have no explicit long-range electrostatics. PET-MAD's energies favour large dipoles more than r²SCAN's do, so it probably exaggerates differences between layers. The slab's free faces can set its gap. The melt's height is fixed by an assumed volume for each oxide, which the added thickness mostly repeats.", "note": "This is one small glass. Its step scatters from glass to glass by 0.6 to 1.2 V, depending on the layer, so only the mean of many is a prediction. A state's shares are as our DFT code divides it among the atoms, and another division would give other shares.", "caution": "Some of these results are doubtful; see the notes after them.", "zero_of_the_shifts": "The blank only adds HfO₂ to HfO₂, which should shift nothing, yet its vacuum step lies 0.26 ± 0.05 V from that of the stack with no layer, for an unknown cause. So the zero of these shifts is unsure by about that much, and those from the blank were mostly more negative than the measured ones.", "threshold_shift_of_all_cells_V": {"mean": -0.411, "standard_error": 0.067, "cells": 126, "mean_from_the_stack_with_no_layer": -0.133}, "r2SCAN": {"vacuum_step_hafnia_less_silica_eV": -0.54, "slab_gap_eV": 1.966, "highest_filled_state_shares": {"O": 0.95, "Si": 0.0, "Hf": 0.04, "Ho": 0.0, "Ce": 0.0}, "lowest_empty_state_shares": {"O": 0.04, "Si": 0.0, "Hf": 0.0, "Ho": 0.0, "Ce": 0.96}, "threshold_shift_V": -0.727, "largest_force_left_eV_per_angstrom": 1.266, "dopants": {"Ce": {"effective_coordination_number": 4.6, "oxygen_bond_angstrom": 2.212, "share_of_its_oxygens_on_Si": 0.36, "share_of_its_oxygens_on_Hf": 0.55}, "Ho": {"effective_coordination_number": 5.72, "oxygen_bond_angstrom": 2.281, "share_of_its_oxygens_on_Si": 0.52, "share_of_its_oxygens_on_Hf": 0.48}}, "Si_O_Si_bridges": 41, "oxygens_on_one_Si": 14, "O_O_bonds": 0}, "structure_from_the_learned_potentials": {"cell_angstrom": [10.5, 10.5, 29.0], "elements": "O O Si O O O O O O Si Si O Si Si Si O O O Si O O O Si O O O Si Si O O Si O O O Si O Si O O Si O O O O O Si O Si O Si Si O O Si Si Si O O O O O Si O O O O Si Si O O O O Hf O O Hf Hf O O Hf O O O Hf O O O O O O O O O Hf O O O Hf Hf O O Hf O Hf O O Hf O Hf O Hf O O O Hf O Hf Hf O O O O O Hf Hf O Hf Hf Hf Hf O O O O O O Hf O O O O Hf O O O Ho Ho O O O O O Ho O O Ho Ce O Ho O O O O Ho Ce", "tags": "011110111000001011111011111000010110111000100010011000110110111011010101211221211111222112112222112221111222212121111222221121121111112211222222111111111111111111111", "positions_angstrom": [[4.499, 5.243, 7.927], [2.004, 2.93, 9.631], [7.725, 8.209, 11.69], [9.071, 8.306, 12.606], [6.228, 5.691, 9.724], [5.368, 9.921, 7.756], [5.587, 2.085, 15.143], [10.135, 0.118, 10.772], [8.126, 5.151, 11.279], [0.792, 3.009, 8.577], [7.914, 2.068, 6.303], [8.447, 5.785, 8.436], [2.76, 0.124, 5.562], [0.438, 2.083, 5.792], [7.77, 6.022, 9.9], [2.792, 8.955, 5.149], [1.138, 4.269, 15.55], [0.687, 6.934, 13.779], [7.474, 5.572, 12.742], [8.056, 7.591, 10.226], [2.158, 0.46, 11.428], [0.823, 3.657, 5.408], [2.726, 6.79, 11.182], [6.008, 0.928, 9.776], [0.764, 10.133, 13.454], [5.781, 1.244, 12.437], [0.939, 2.727, 16.017], [3.788, 9.513, 7.95], [1.086, 4.467, 7.858], [6.609, 2.054, 5.298], [2.963, 7.455, 5.98], [3.885, 6.779, 10.036], [4.731, 3.863, 5.672], [8.033, 1.7, 11.088], [4.677, 5.481, 9.497], [4.02, 1.155, 5.144], [2.597, 3.903, 10.78], [7.079, 9.688, 11.616], [6.774, 7.044, 12.405], [8.201, 5.135, 6.979], [9.337, 1.757, 5.55], [6.716, 5.608, 6.41], [0.022, 1.991, 12.142], [8.079, 3.522, 7.007], [2.84, 0.066, 7.182], [6.01, 0.874, 8.172], [4.141, 4.202, 10.331], [5.057, 2.26, 5.83], [9.622, 5.495, 6.209], [9.607, 1.708, 10.784], [6.715, 0.764, 11.23], [3.342, 8.028, 7.457], [1.396, 0.926, 5.102], [5.08, 5.308, 6.398], [2.988, 9.555, 11.038], [5.609, 3.718, 14.781], [7.493, 1.018, 7.493], [1.978, 8.239, 11.023], [2.285, 1.889, 15.562], [1.676, 6.366, 5.997], [1.859, 5.394, 10.929], [9.645, 7.357, 13.796], [9.966, 2.68, 9.518], [4.261, 6.503, 5.599], [3.539, 9.717, 9.537], [6.638, 4.497, 13.64], [0.707, 5.04, 6.346], [0.637, 0.444, 12.066], [0.707, 1.94, 7.374], [10.141, 1.928, 15.572], [5.08, 1.998, 7.443], [2.542, 3.229, 12.218], [9.097, 4.82, 22.359], [5.396, 10.354, 20.06], [7.513, 10.424, 18.471], [3.845, 2.233, 23.464], [7.345, 2.234, 23.466], [6.274, 7.936, 15.288], [5.594, 6.182, 23.839], [4.024, 1.191, 16.372], [2.039, 10.333, 20.18], [5.686, 7.661, 19.958], [0.17, 7.853, 18.147], [2.026, 9.107, 18.261], [0.341, 8.956, 22.083], [9.098, 3.378, 23.888], [3.845, 8.956, 22.08], [2.11, 5.132, 20.285], [9.26, 2.348, 19.732], [3.849, 6.234, 21.88], [7.191, 5.356, 18.199], [9.147, 5.457, 16.459], [7.34, 8.954, 22.081], [9.09, 10.068, 22.366], [7.343, 6.236, 21.88], [9.091, 0.934, 23.838], [2.712, 6.588, 15.352], [2.267, 4.007, 18.608], [5.593, 10.072, 22.369], [7.35, 3.706, 22.072], [2.094, 3.375, 23.882], [3.812, 1.276, 19.762], [3.228, 0.299, 18.031], [7.392, 1.459, 19.717], [9.131, 5.144, 20.113], [0.346, 6.236, 21.879], [5.598, 4.822, 22.357], [5.594, 0.937, 23.845], [0.342, 7.479, 23.469], [9.259, 10.367, 20.312], [3.844, 7.48, 23.469], [1.616, 8.98, 16.217], [9.089, 8.624, 23.893], [5.647, 5.102, 20.208], [0.346, 6.508, 19.8], [7.456, 7.938, 18.079], [7.363, 6.511, 19.815], [0.344, 2.232, 23.463], [2.093, 6.18, 23.835], [3.848, 3.704, 22.07], [2.094, 0.933, 23.836], [0.341, 0.985, 21.879], [9.079, 7.68, 20.14], [0.409, 1.207, 19.725], [7.34, 7.48, 23.47], [0.711, 5.294, 18.198], [5.637, 3.973, 18.408], [2.093, 10.067, 22.364], [9.097, 9.125, 18.748], [3.889, 6.68, 19.761], [3.903, 10.477, 14.702], [2.115, 2.451, 19.936], [3.914, 8.214, 18.233], [2.065, 7.647, 19.821], [3.851, 0.985, 21.882], [2.093, 8.623, 23.892], [5.752, 9.167, 18.428], [5.517, 2.422, 19.902], [7.341, 0.986, 21.882], [0.346, 3.705, 22.068], [5.59, 8.627, 23.898], [2.097, 4.819, 22.357], [9.094, 6.182, 23.837], [5.596, 3.38, 23.884], [9.434, 7.977, 15.299], [9.134, 3.975, 18.142], [0.698, 6.573, 16.243], [3.865, 5.277, 18.314], [3.939, 2.735, 17.897], [7.263, 2.758, 18.148], [8.136, 10.418, 15.016], [0.155, 10.434, 18.106], [2.724, 8.416, 14.186], [5.5, 10.311, 16.768], [3.948, 9.481, 12.306], [2.418, 5.034, 13.865], [7.415, 6.452, 16.073], [5.871, 4.493, 16.18], [3.747, 1.553, 13.071], [0.819, 2.753, 17.707], [4.168, 3.785, 14.083], [3.277, 6.709, 12.684], [8.683, 5.999, 13.767], [10.312, 10.3, 15.471], [6.297, 10.104, 14.61]]}, "structure_after_r2SCAN": {"cell_angstrom": [10.5, 10.5, 29.0], "elements": "O O Si O O O O O O Si Si O Si Si Si O O O Si O O O Si O O O Si Si O O Si O O O Si O Si O O Si O O O O O Si O Si O Si Si O O Si Si Si O O O O O Si O O O O Si Si O O O O Hf O O Hf Hf O O Hf O O O Hf O O O O O O O O O Hf O O O Hf Hf O O Hf O Hf O O Hf O Hf O Hf O O O Hf O Hf Hf O O O O O Hf Hf O Hf Hf Hf Hf O O O O O O Hf O O O O Hf O O O Ho Ho O O O O O Ho O O Ho Ce O Ho O O O O Ho Ce", "tags": "011110111000001011111011111000010110111000100010011000110110111011010101211221211111222112112222112221111222212121111222221121121111112211222222111111111111111111111", "positions_angstrom": [[4.499, 5.243, 7.927], [1.958, 2.977, 9.696], [7.942, 8.48, 11.565], [9.383, 8.449, 12.341], [6.222, 5.895, 9.73], [5.368, 9.921, 7.756], [6.26, 2.541, 15.041], [9.947, 0.356, 10.778], [8.22, 5.433, 11.216], [0.792, 3.009, 8.577], [7.914, 2.068, 6.303], [8.447, 5.785, 8.436], [2.76, 0.124, 5.562], [0.438, 2.083, 5.792], [7.78, 6.222, 9.834], [2.792, 8.955, 5.149], [1.268, 4.496, 15.383], [0.936, 6.95, 13.65], [7.598, 5.909, 12.662], [8.076, 7.813, 10.079], [2.017, 0.457, 11.013], [0.823, 3.657, 5.408], [2.765, 6.791, 11.231], [6.002, 0.987, 9.762], [1.13, 10.782, 13.305], [5.672, 1.287, 12.387], [1.111, 2.998, 15.943], [3.788, 9.513, 7.95], [1.086, 4.467, 7.858], [6.609, 2.054, 5.298], [2.963, 7.455, 5.98], [3.802, 6.765, 9.978], [4.731, 3.863, 5.672], [7.923, 2.02, 11.104], [4.698, 5.524, 9.485], [4.02, 1.155, 5.144], [2.706, 3.866, 10.836], [7.262, 9.939, 11.568], [6.948, 7.411, 12.373], [8.201, 5.135, 6.979], [9.337, 1.757, 5.55], [6.716, 5.608, 6.41], [0.073, 2.33, 11.889], [8.079, 3.522, 7.007], [2.84, 0.066, 7.182], [6.01, 0.874, 8.172], [4.21, 4.214, 10.302], [5.057, 2.26, 5.83], [9.622, 5.495, 6.209], [9.475, 1.964, 10.708], [6.695, 0.946, 11.215], [3.342, 8.028, 7.457], [1.396, 0.926, 5.102], [5.08, 5.308, 6.398], [2.783, 9.499, 10.912], [5.906, 4.132, 14.77], [7.493, 1.018, 7.493], [1.878, 8.139, 10.942], [2.309, 1.987, 15.424], [1.676, 6.366, 5.997], [1.973, 5.331, 11.169], [9.946, 7.565, 13.603], [9.872, 2.801, 9.379], [4.261, 6.503, 5.599], [3.568, 9.616, 9.53], [6.611, 4.856, 13.398], [0.707, 5.04, 6.346], [0.632, 0.764, 11.855], [0.707, 1.94, 7.374], [10.232, 2.247, 15.715], [5.08, 1.998, 7.443], [2.813, 3.166, 12.263], [9.592, 5.43, 22.076], [5.914, 10.925, 19.728], [8.032, 10.951, 18.138], [4.34, 2.843, 23.181], [7.84, 2.844, 23.183], [6.353, 8.592, 15.414], [6.089, 6.792, 23.556], [4.312, 1.892, 16.059], [2.537, 10.902, 19.905], [6.167, 8.253, 19.645], [0.617, 8.356, 17.877], [2.494, 9.626, 17.973], [0.836, 9.566, 21.8], [9.593, 3.987, 23.605], [4.34, 9.565, 21.797], [2.584, 5.722, 20.002], [9.708, 2.879, 19.465], [4.344, 6.844, 21.598], [7.652, 5.888, 18.001], [9.502, 6.012, 16.269], [7.834, 9.564, 21.798], [9.585, 10.678, 22.083], [7.838, 6.845, 21.598], [9.586, 1.544, 23.556], [3.057, 6.645, 15.355], [2.719, 4.568, 18.357], [6.088, 10.682, 22.086], [7.845, 4.315, 21.79], [2.589, 3.985, 23.599], [4.269, 1.803, 19.451], [3.545, 0.898, 17.702], [7.834, 1.981, 19.412], [9.616, 5.708, 19.843], [0.841, 6.846, 21.596], [6.093, 5.432, 22.074], [6.089, 1.547, 23.562], [0.837, 8.089, 23.186], [9.753, 10.94, 20.025], [4.339, 8.09, 23.186], [2.093, 9.236, 15.908], [9.584, 9.233, 23.61], [6.119, 5.7, 19.962], [0.812, 7.05, 19.524], [7.976, 8.465, 17.81], [7.847, 7.096, 19.563], [0.839, 2.842, 23.18], [2.588, 6.79, 23.552], [4.343, 4.314, 21.788], [2.588, 1.543, 23.553], [0.836, 1.595, 21.596], [9.565, 8.243, 19.907], [0.892, 1.795, 19.409], [7.835, 8.089, 23.187], [1.134, 5.781, 17.937], [6.094, 4.526, 18.207], [2.588, 10.677, 22.081], [9.6, 9.671, 18.51], [4.374, 7.262, 19.486], [4.318, 10.824, 14.648], [2.623, 3.029, 19.708], [4.397, 8.784, 17.908], [2.542, 8.215, 19.52], [4.346, 1.595, 21.599], [2.588, 9.233, 23.609], [6.257, 9.722, 18.083], [5.953, 2.986, 19.641], [7.836, 1.595, 21.599], [0.841, 4.315, 21.786], [6.086, 9.236, 23.615], [2.592, 5.429, 22.074], [9.589, 6.792, 23.554], [6.091, 3.989, 23.601], [9.8, 8.383, 15.026], [9.554, 4.503, 17.912], [1.012, 7.022, 16.03], [4.339, 5.826, 18.087], [4.355, 3.304, 17.63], [7.714, 3.302, 17.911], [8.674, 10.738, 14.57], [0.675, 10.907, 17.824], [3.642, 8.449, 14.417], [5.845, 11.125, 16.702], [3.707, 9.531, 12.239], [2.616, 5.133, 13.829], [7.762, 7.03, 15.954], [6.364, 5.049, 16.031], [3.512, 1.182, 12.863], [1.22, 3.189, 17.62], [4.261, 3.98, 14.691], [3.517, 6.834, 12.655], [8.804, 6.299, 13.698], [10.775, 10.688, 15.294], [6.753, 10.784, 14.616]]}, "notes_on_the_results": {"known_limit": "Where our DFT code holds a lanthanide's 4f shell in the core, it uses pslibrary's PAW files with an added f projector. That projector was set by agreement with VASP, so a repeat in VASP isn't wholly independent. "}, "run_times": ["melt and quench of 2 cells with the learned potential PET-MAD, 64 runs (165 atoms): 2,097 to 5,542 s each on 4 vCPUs (AMD EPYC, Intel Xeon).", "r²SCAN relaxation in our DFT code, 128 runs (165 atoms): 341 to 6,477 s each on 16 vCPUs (AMD EPYC, Intel Xeon).", "HSE06 single point in our DFT code, 4 runs (165 atoms): 601 to 777 s each on 16 vCPUs (AMD EPYC)."]}